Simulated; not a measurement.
{"formula": "SrBiPtO6", "space_group": "P312", "property": "relaxed structure and formation energy", "method": {"name": "r²SCAN", "program": "dft", "known_error": "On oxides and halides in our tests, it missed measured formation enthalpies by 0.07 eV per atom and volumes by 1% on average. Its competing phases and elements may have used any of our builds. Put on one zero, their energies agreed within 0.13 meV per atom in nine of ten, but about one magnetic run in fifty ended in another state."}, "notes": ["A learned potential took the relaxation's first steps, and DFT finished it. No distortion of lower symmetry was looked for, except any that an order of spins or orbitals brings, so the crystal may be unstable against one.", "The values with spin–orbit coupling rest on a further run, with no atom moved and the spins started along c. All the others leave it out. In our tests on four compounds of Pb, formation energies lay 0.12 eV per atom below measured enthalpies on average without the coupling, and 0.03 below with it.", "The hull is built from a list of measured and predicted phases of these elements, in the same method. Most of those were relaxed by a learned potential and then loosely by DFT, which in a few left the potential's cell as it was.", "In our tests the cohesive energies of 22 transition metals missed by 0.4 eV per atom on average, and a compound carries its elements' errors in proportion.", "Without spin–orbit coupling, which lowers free atoms of Tl, Pb, Bi and Po, the cohesive energy is too high.", "The states at the Fermi level are averaged over about 0.1 eV.", "The formation energy is relative to fcc Sr (ferromagnetic in r²SCAN, unlike the real metal; the moments lower that metal by about 8 meV per Sr atom), rhombohedral Bi, fcc Pt and O₂ molecules.", "Our list of phases has no other structure of this formula, so none was compared.", "Without a U, r²SCAN can turn an insulating oxide or halide with moments into a metal.", "The magnetic orders were compared without spin–orbit coupling, which is strong on Pt, and can change which is lowest.", "r²SCAN can give a metal moments that are too large, or that the real one lacks, and can choose the wrong order."], "caution": "Some of these results are doubtful; see the notes after them.", "structure": {"cell": {"a": 5.427, "c": 5.317}, "sites": [["Sr", "1a", 0, 0, 0], ["Bi", "1d", "1/3", "2/3", 0.5], ["Pt", "1f", "2/3", "1/3", 0.5], ["O", "6l", 0.3767, 0.0229, 0.7074]], "relaxed_in": "r²SCAN", "before_relaxation": {"source": "a calculated one from the Alexandria database", "space_group": "P312", "cell": {"a": 5.516, "c": 5.358}, "sites": [["Sr", "1a", 0, 0, 0], ["Bi", "1d", "1/3", "2/3", 0.5], ["Pt", "1f", "2/3", "1/3", 0.5], ["O", "6l", 0.3773, 0.025, 0.7093]]}}, "values": {"formation_energy_eV_per_atom": -1.323, "energy_above_hull_meV_per_atom": 53, "cohesive_energy_eV_per_atom": 4.3, "band_gap_eV": 0.0, "states_at_fermi_level_per_eV_per_atom": 0.43, "unenhanced_sommerfeld_coefficient_mJ_per_K2_per_mol_of_atoms": 1.02, "density_g_per_cm3": 7.2, "volume_Å3_per_atom": 15.07, "magnetic_order": "ferromagnetic", "kind_of_order_is_decided_in_this_method": true, "net_moment_μB_per_formula_unit": 1.0, "formation_energy_with_spin_orbit_eV_per_atom": -1.29, "band_gap_with_spin_orbit_eV": 0.0, "states_at_fermi_level_with_spin_orbit_per_eV_per_atom": 0.57, "dimensions_of_bonding": 3, "is_polar": false, "nearest_neighbours_Å": {"Pt–O": 1.97, "Bi–O": 2.13, "Sr–O": 2.52}, "neighbours": {"Sr": "6 O at 2.52 Å [SrO₆ octahedron, angles 86 to 98°]", "Bi": "6 O at 2.13 Å [BiO₆ octahedron, angles 77 to 96°]", "Pt": "6 O at 1.97 Å [PtO₆ octahedron, angles 84 to 92°]", "O": "1 Pt at 1.97 Å, 1 Bi at 2.13 Å (Pt–O–Bi 99°) and 1 Sr at 2.52 Å"}, "shortest_distances_of_other_pairs_Å": {"Bi–Pt": 3.13}, "lowest_mixture_of_other_formulas": [{"formula": "Sr2Bi2O7", "space_group": "Imma", "share_of_atoms": 0.367, "formation_energy_eV_per_atom": -1.875, "structure_is_by_analogy": true}, {"formula": "Sr2Pt3O9", "space_group": "I23", "share_of_atoms": 0.311, "formation_energy_eV_per_atom": -1.404, "structure_is_by_analogy": true}, {"formula": "Bi3Pt3O11", "space_group": "Pn-3", "share_of_atoms": 0.252, "formation_energy_eV_per_atom": -0.992, "structure_is_from": "the Materials Project"}, {"formula": "O2", "space_group": "C2/m", "share_of_atoms": 0.07, "formation_energy_eV_per_atom": -0.028, "structure_is_from": "the Materials Project"}], "energy_above_that_mixture_meV_per_atom": 53}, "notes_on_the_results": {"notes": ["Through its 6 O, Sr shares corners with 6 Bi and 6 Pt. Through its 6 O, Bi shares edges with 3 Pt, and corners with 6 Sr. Through its 6 O, Pt shares edges with 3 Bi, and corners with 6 Sr.", "The Pt ions lie on a symmetry axis and, by a rough count from the net moment, may have their d level partly filled. Uniform strains that split it led to no clearly lower state, but no run started from a Jahn–Teller distortion that alternates from ion to ion. So r²SCAN could have missed a gap that needs such a distortion, or an order of the orbitals or charges."]}, "run_times": {"relaxation_and_ground_state": ["The learned potential PET-MAD, first guess at the structure, which DFT may not use (9 atoms): 9 s on 4 vCPUs (AMD EPYC).", "r²SCAN single point, 8 runs (9 atoms): from 9 s (252 k-points, light settings) to 25 s (336 k-points, spin-polarised, light settings) on 4 vCPUs (AMD EPYC), summing to 2.1 min.", "r²SCAN single point, 6 runs (spin-polarised): from 12 s (18 atoms, 144 k-points, light settings) to 60 s (36 atoms, 84 k-points, light settings) on 16 vCPUs (AMD EPYC), summing to 2.3 min.", "r²SCAN relaxation, 3 runs (9 atoms, spin-polarised): from 20 s (7×7×7 k-mesh, 6 steps) to 34 s (300 k-points, 8 steps) on 16 vCPUs (AMD EPYC), summing to 80 s.", "r²SCAN single point with band energies, 2 runs (9 atoms, 768 k-points, spin-polarised): 16 s (bands at 15 k-points) and 30 s (bands at 216 k-points) on 16 vCPUs (AMD EPYC).", "r²SCAN single point with density of states (9 atoms, 150 k-points, 1,200-point k-mesh for the density of states, spin-polarised): 15 s on 16 vCPUs (AMD EPYC).", "r²SCAN+SOC single point with density of states (9 atoms, 150 k-points, 1,200-point k-mesh for the density of states): 74 s on 16 vCPUs (AMD EPYC).", "Together these used 1.7 vCPU-hours."]}}